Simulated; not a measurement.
{"formula": "LaAgOTe", "space_group": "P4/nmm", "property": "band gap under pressure", "method": {"name": "r²SCAN, from cells of slightly less and more volume with the shape and atoms relaxed, at 0 K", "program": "dft", "known_error": "In our tests of r²SCAN on nine mostly stiff crystals without moments, the gap's dE/d ln V was on average 1.0 eV from the measured one and its dE/dP 7 meV per GPa, though a soft crystal's error per GPa can be many times that."}, "notes": ["The slopes leave out spin–orbit coupling, which can change them.", "The remaining notes are on the crystal's structure and ground state.", "r²SCAN puts Cu's and Ag's filled d levels too high, so such a compound's gap is typically 0.6 to 1.1 eV too narrow, and can close.", "With spin–orbit coupling a gap in r²SCAN is usually too narrow, so it needn't be nearer the real one than the gap without."], "caution": "Some of these results are doubtful; see the notes after them.", "values": {"gap_slope_with_pressure_meV_per_GPa": null, "gap_slope_with_log_volume_eV": null, "least_direct_gap_slope_with_log_volume_eV": -3.51, "hydrostatic_bulk_modulus_GPa": 65.5}, "structure": {"origin_choice": 2, "cell": {"a": 4.236, "c": 9.983}, "sites": [["Ag", "2a", 0.75, 0.25, 0], ["La", "2c", 0.25, 0.25, 0.3838], ["O", "2b", 0.75, 0.25, 0.5], ["Te", "2c", 0.25, 0.25, 0.802]], "relaxed_in": "r²SCAN", "starting_structure": "a calculated one, made by putting other elements into a structure from the Materials Project or the Crystallography Open Database and relaxing it with the learned potential PET-OMat"}, "ground_state": {"method": "r²SCAN", "program": "dft", "energy_above_hull_meV_per_atom": 0, "band_gap_eV": 2.02, "band_gap_with_spin_orbit_eV": 1.79, "magnetic_order": "none"}, "notes_on_the_results": {"notes": ["With 2% less and more volume (steps of 0.02 in ln V), and the shape and atoms relaxed, the pressure changes by +1.37 and −1.25 GPa, which is a bulk modulus of 65.5 GPa. Each 1% of volume changes a by 0.23% and c by 0.54%.", "The r²SCAN gap changes by +23 meV when squeezed and by −65 meV when stretched. Those make no single slope, as the bottom of the conduction bands moves to another k-point when stretched. The squeezed side alone gives a dE/d ln V of −1.16 eV and the stretched side −3.26, and neither counts as a result.", "The least direct gap changes by +68 meV when squeezed and by −72 meV when stretched, so its dE/d ln V is −3.51 eV and its dE/dP is 53.5 meV per GPa."]}, "run_times": {"this_property": ["r²SCAN relaxation in a fixed cell, 5 runs (8 atoms, 256 k-points): from 16 s (1 step) to 33 s (4 steps) on 4 vCPUs (AMD EPYC), summing to 1.9 min.", "r²SCAN single point with band energies, 3 runs (8 atoms, 64 k-points): from 10 s (bands at 32 k-points) to 11 s (bands at 31 k-points) on 4 vCPUs (AMD EPYC), summing to 32 s.", "Together these used 9.5 vCPU-minutes."]}}